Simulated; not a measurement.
{"formula": "MoS2", "space_group": "P6_3/mmc", "property": "point defect", "of": {"defect": "Cr on Mo's site"}, "method": {"name": "r²SCAN+rVV10 supercell at one k-point, searched from several starting structures in PBEsol, corrected for its size, and set against HSE06's band edges, with the energies of the states that are stable or nearly so from a larger supercell of 114 atoms", "program": "VASP 6.6.1, with our DFT code for the band edges and the permittivity, and pydefect 0.10.1 for the correction", "known_error": "Twenty-nine levels of Ti to Cu, nearly all in tetrahedral semiconductors, were 0.2 eV from measured ones on average, but both in gaps of over 3.5 eV were 0.8 too high; formation energies were 0.5 eV off for Schottky and Frenkel pairs, nearly all in halides, and a like calculation of neutral oxygen vacancies was 0.8 eV off; those tests had no larger supercell. This method failed a later check on 3d metals on a host atom's site, though it would have passed without the cases in Ge. It missed 8 of 35 measured levels, and we allowed at most a fifth. With each missed one put at a band edge, it was off by 19% of the gap on average, and a guess of mid-gap by 23%. That leaves out 10 more, which it hadn't been run for. Of the 19 in hosts other than Ge it missed 1, and was off by 10%, against that guess's 24%."}, "notes": ["Charges from +2 to −2 were calculated, in a supercell of 54 atoms whose images lie 9.5 Å apart. There, at one mean-value k-point, away from Γ, VASP relaxed 26 defect structures with PBEsol, and then, with r²SCAN+rVV10, the best at each charge that the defect held. A relaxation stops, often at its first step in the second functional, once it is predicted to gain under 4 meV more in the first or 8 meV in the second, and that gain is counted. One that runs out of steps may have up to 50 meV left. The size correction (after Kumagai and Oba) uses a static permittivity of 5.8 to 14.8 by axis.", "Where Cr has a partly filled d or f shell, its levels are less sure, since r²SCAN misplaces such a shell."], "caution": "Some of these results are doubtful; see the notes after them.", "structure": {"cell": {"a": 3.173, "c": 12.435}, "sites": [["Mo", "2c", "1/3", "2/3", 0.25], ["S", "4f", "1/3", "2/3", 0.6249]], "relaxed_in": "r²SCAN+rVV10", "starting_structure": "a measured one from the Crystallography Open Database"}, "values": {"host_band_gap_eV": 1.47, "stable_charges": [0, -1], "transition_levels": [{"charges": "0/-1", "above_valence_band_eV": 1.1, "below_conduction_band_eV": 0.38}], "formation_energy_with_fermi_level_at_valence_band_top_eV": {"0": 0.78, "-1": 1.88, "-2": 3.69}, "formation_energy_with_fermi_level_in_mid_gap_eV": 0.78, "growth_for_these_energies": {"favours_the_defect": "most", "chemical_potentials_from_elements_at_0_K_eV": {"Cr": -2.65, "Mo": -2.97}, "in_equilibrium_with": ["elemental S", "solid Cr₂S₃ from the Materials Project"]}, "unpaired_electrons": {"0": 0, "-1": 1}, "capture_of_a_carrier": {"charge_before": -1, "captures": "hole", "zero_phonon_line_eV": 1.1, "relaxation_energy_eV": 0.14, "mean_phonon_energy_meV": 31, "huang_rhys_factor": 4.6, "classical_barrier_to_nonradiative_capture_eV": 1.58, "emission_peak_if_radiative_eV": 0.95, "emission_width_at_300_K_eV": 0.22}}, "ground_state": {"method": "r²SCAN+rVV10", "program": "our DFT code", "energy_above_hull_meV_per_atom": 0, "magnetic_order": "none"}, "notes_on_the_results": {"notes": ["Aligned by the mean electrostatic potential, HSE06's valence-band top lies 0.28 eV below r²SCAN+rVV10's, and its conduction-band bottom 0.18 eV above r²SCAN+rVV10's, whose gap is 1.02 eV with the supercell's settings. Unless it is said below, a deep level stays put while those edges move, so its depth changes by that edge's shift.", "With r²SCAN+rVV10, VASP also relaxed the states that are stable or nearly so in a larger supercell, of 114 atoms whose images lie 13.8 Å apart, and corrected them likewise. That changed their energies by 0.00 eV at 0, +0.03 eV at −1 and +0.10 eV at −2. The results include those changes, while the structures, the relaxation that follows a capture and any other state's energy are the first cell's. Counting from the valence-band top, the first cell alone gave (0/−1) at 1.07 eV.", "At a charge of 0, it has 6 S at 2.32 Å, where Mo had 6 S at 2.40 Å. At a charge of −1, with one unpaired electron and 63% of the atoms' spin on one Cr, it has 6 S at 2.30 to 2.35 Å, where Mo had 6 S at 2.40 Å.", "At a charge of −1 the defect can capture a hole from the valence-band top, which frees 1.10 eV. The atoms then move, by 1.4 amu^½ Å in mass-weighted distance, and give 0.14 eV to phonons, so the emission peaks at 0.95 eV. By the forces that set off that motion, the phonons' mean energy is 31 meV, and so the Huang–Rhys factor is 4.6. That makes the band 0.16 eV wide at half its height in the cold, and 0.22 eV at 300 K. The two states' parabolas cross 1.6 eV up, which is the classical barrier to capture without light. Any error in HSE06's gap passes into these energies. Stiff modes rule the phonons' mean energy, so the Huang–Rhys factor is a lower bound. This isn't the light of a transition within Cr's own d or f shells, which wasn't calculated. In our tests in GaN, this method's emission peaks were 0.15 to 0.9 eV too low.", "At a charge of −2, where it isn't stable, the last carriers may be the band's own, which only so small a cell holds near the defect. Only the nearest neighbours are listed, so longer bonds may be left out.", "The functionals r²SCAN+rVV10 and HSE06 agree that this defect can turn negative (an acceptor level), and that it is stable at a charge of 0 and −1. A level counts here however deep it is, and needn't dope the crystal. The one level that can be compared is (0/−1): r²SCAN+rVV10 and HSE06 put it 75% and 43% of the way up their gaps, and differ by 32% of the gap. These results aren't independent: the hybrid starts from r²SCAN+rVV10's structures and spins and tries no other charge, and r²SCAN+rVV10 takes HSE06's band edges. The defect wasn't calculated in DD-RSH-CAM.", "Across a series of dopants on Mo's site in this crystal, r²SCAN+rVV10, HSE06 and DD-RSH-CAM agree on the trend of the levels that all three give as values. Among 20 dopants, 224 pairs of those levels have the same charges and lie at least 5% of the gap apart in some functional, and all three put 224 of these pairs in the same order. That leaves out any level that one of them doesn't settle, on which they may agree less. On whether a dopant can turn positive, negative, both or neither anywhere in the gap, they agree for 19 of the 20 whose stable charges all three give.", "The remaining notes are on the crystal's structure and ground state.", "At its size, the gap in r²SCAN+rVV10 is typically 20 to 40% too narrow, by our tests, and can be under half the real one."]}, "run_times": {"this_property": ["Our DFT code, r²SCAN single point, 2 runs (6 atoms): 4 s (98 k-points) and 9 s (432 k-points) on 4 vCPUs (Intel Xeon).", "Our DFT code, r²SCAN single point with band energies, 4 runs (6 atoms): from 7 s (98 k-points, bands at 8 k-points) to 11 s (98 k-points, bands at 79 k-points) on 4 vCPUs (Intel Xeon), summing to 34 s.", "Our DFT code, HSE06 single point with band energies (6 atoms, 243 k-points, bands at 4 k-points): 47 s on 16 vCPUs (Intel Xeon).", "Our DFT code, r²SCAN DFPT Γ-point phonons, permittivity and Born charges with their ground state (6 atoms, 243 k-points, further k-points of its own for the field's response): 12 s on 16 vCPUs (Intel Xeon).", "pydefect, finite-size charge corrections, 25 runs: 2 to 4 s each on 4 vCPUs (AMD EPYC), summing to 59 s.", "Its runs, timed or not, include those on the perfect crystal, and any on an element, but not those behind its hull of competing phases."]}}